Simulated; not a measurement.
{"formula": "La3Ta2N6", "space_group": "I4/mmm", "property": "core-level binding energy in X-ray photoemission", "of": {"line": "N 1s"}, "method": {"name": "HSE06 without the valence electrons' spin–orbit coupling, with a core electron lifted to the Fermi level on one atom in a supercell of 44 atoms, and the valence electrons relaxed (ΔSCF)", "program": "dft", "known_error": "In our tests without moments, this calculation in HSE06 missed 25 measured lines of B to Ti by 0.45 eV on average, mostly on the low side."}, "notes": ["The sites of N are numbered as the structure lists them, and a value without a site is the mean over its atoms.", "The energies are the calculation's own, with no measured line to set their scale. In the supercell, the DFT code's search for a lower state of the electrons was off. Satellites, vibrations and surfaces are left out."], "values": {"binding_energy_from_the_fermi_level_eV": 396.16, "binding_energy_from_the_fermi_level_by_site_eV": {"N1": 396.38, "N2": 396.05}, "counted_from": "the Fermi level"}, "structure": {"cell": {"a": 4.07, "c": 20.177}, "sites": [["La", "2a", 0, 0, 0], ["La", "4e", 0, 0, 0.1805], ["Ta", "4e", 0, 0, 0.3988], ["N", "4e", 0, 0, 0.3024], ["N", "8g", 0, 0.5, 0.0861]], "relaxed_in": "r²SCAN", "starting_structure": "a measured one from the Crystallography Open Database"}, "ground_state": {"method": "r²SCAN", "program": "dft", "energy_above_hull_meV_per_atom": 0, "magnetic_order": "none"}, "notes_on_the_results": {"notes": ["The same calculation in plain r²SCAN gives a mean of 396.51 eV. Part of that difference is the core's own, and alike in all of the element's crystals."]}, "run_times": {"this_property": ["HSE06 single point (11 atoms, 180 k-points): 42 s on 16 vCPUs (AMD EPYC).", "HSE06 ΔSCF core-level binding energy from a ground state and a spin-polarised core-hole run, 2 runs (44 atoms, 45 k-points): 45 min to 1.8 h each on 32 vCPUs (Intel Xeon).", "r²SCAN single point (11 atoms, 180 k-points): 12 s on 4 vCPUs (AMD EPYC).", "r²SCAN ΔSCF core-level binding energy from a ground state and a spin-polarised core-hole run, 2 runs (44 atoms, 45 k-points): 3.3 to 3.5 min each on 16 vCPUs (AMD EPYC).", "Together these used 84 vCPU-hours."]}}